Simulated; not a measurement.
{"formula": "LiTlNd2Mo4O16", "space_group": "C2/c", "property": "point defect", "of": {"defect": "Li on Nd's site"}, "method": {"name": "HSE06 supercell at one k-point, with the atoms held where r²SCAN left them after a search in PBEsol, and corrected for its size", "program": "VASP 6.6.1, with our DFT code for the band gap and the permittivities, and pydefect 0.10.1 for the correction", "known_error": "This sort of defect wasn't checked systematically, but donors' levels deeper than 0.1 eV were 0.3 eV from measured ones on average, and anion vacancies' 0.5 eV; it binds localised holes less deeply than our study in r²SCAN, by up to 2 eV in the widest gaps."}, "notes": ["Charges from 0 to −2 were calculated, in a supercell of 144 atoms whose images lie 10.3 Å apart. There, at one mean-value k-point, away from Γ, VASP relaxed ten defect structures with PBEsol, and then, with r²SCAN, the best at each charge that the defect held. A relaxation stops, often at its first step in the second functional, once it is predicted to gain under 4 meV more in the first or 8 meV in the second, and that gain is counted. One that runs out of steps may have up to 50 meV left. The size correction (after Kumagai and Oba) uses a static permittivity of 11.8 to 16.1 by axis.", "Only the nearest neighbours are listed, so longer bonds may be left out.", "In such a compound of Mo and Tl, HSE06's gap may be too wide as well as too narrow, and the levels' depths err with it.", "The remaining notes are on the crystal's structure and ground state.", "Nd is calculated as trivalent, with its 4f electrons held in the core, so their moment and levels are left out. Its PAW file is pslibrary's, regenerated with an added f projector that was set by agreement with VASP.", "The gap in r²SCAN is usually too narrow, but the 4f levels that are left out, above all Pr's and Tb's, can really lie inside a wide gap, and make the real one narrower still.", "The ground state's values with spin–orbit coupling are our DFT code's without it, plus the changes that VASP finds in r²SCAN, since our DFT code can't add it with our PAW files that hold 4f electrons in the core."], "structure": {"cell": {"a": 5.331, "b": 12.956, "c": 19.656, "beta": 93.43}, "sites": [["Li", "4e", 0, 0.1848, 0.25], ["Tl", "4e", 0, 0.4649, 0.25], ["Nd", "8f", -0.0001, 0.3536, 0.0337], ["Mo", "8f", 0.0127, 0.2474, 0.6495], ["Mo", "8f", 0.0168, 0.0621, 0.0929], ["O", "8f", 0.1024, 0.0936, 0.3298], ["O", "8f", 0.1263, 0.3635, 0.8296], ["O", "8f", 0.1509, 0.1658, 0.0431], ["O", "8f", 0.1704, 0.2611, 0.5694], ["O", "8f", 0.2222, 0.044, 0.6022], ["O", "8f", 0.231, 0.2119, 0.715], ["O", "8f", 0.235, 0.1561, 0.8651], ["O", "8f", 0.2452, 0.4802, 0.5401]], "relaxed_in": "r²SCAN", "starting_structure": "a calculated one from the Materials Project"}, "values": {"host_band_gap_eV": 3.81, "stable_charges": [0, -1, -2], "further_charges_may_be_stable": true, "transition_levels": [{"charges": "0/-1", "above_valence_band_eV": null, "below_conduction_band_eV": null}, {"charges": "-1/-2", "above_valence_band_eV": 0.78, "below_conduction_band_eV": 3.03}]}, "ground_state": {"method": "r²SCAN", "program": "our DFT code", "energy_above_hull_meV_per_atom": 0, "magnetic_order_without_4f_moments": "none"}, "notes_on_the_results": {"notes": ["VASP then ran HSE06 on three of the defect's structures and on the perfect cell, with the atoms held. Those are the states that were stable in r²SCAN or might become so, and the hybrid hasn't tested any other charge. The valence-band top is the perfect cell's highest level, moved by r²SCAN's step from its k-point to the true top, and the gap of 3.8 eV is HSE06's by our DFT code. These values leave out spin–orbit coupling, which hardly changes the ground state's gap. The 4f electrons of Nd are held in the core, so any band edge, level or trapping that they would bring is left out.", "As the Fermi level rises through the gap, the defect's charge goes from 0 to −1, then −2. (0/−1) isn't settled: at a charge of 0, a further hole may well be held like the one before it, but this method can't show by how much. (−1/−2) lies 0.78 eV above the valence-band top and 3.03 eV below the conduction-band bottom. It isn't known whether the defect can turn positive.", "Counting from the valence-band top, the study from r²SCAN's energies, in the same gap, has (0/−1) not settled; (−1/−2) at 1.17 eV. That study's energy at a charge of −1 isn't plain r²SCAN's, whose self-interaction tends to spread a carrier. The trapped hole's energy is taken from its orbital, as calculated in the same structure without that carrier.", "At a charge of −2, it has 3 O at 1.95 to 2.04 Å, where Nd had 8 O at 2.37 to 2.57 Å (of which 5 O are now 2.92 to 3.48 Å away), and lies 0.8 Å off the site. At a charge of −1, with one unpaired electron and 49% of the atoms' spin on one Tl, it has 5 O at 2.04 to 2.54 Å, where Nd had 8 O at 2.37 to 2.57 Å (of which 3 O are now 3.00 to 3.24 Å away), and lies 0.7 Å off the site, and one Tl atom has moved 0.8 Å towards the defect's site.", "With self-interaction taken out, the study in r²SCAN traps a hole 1.17 eV from the valence-band top, at a charge of −1. Methods can differ by half an eV or more on such a carrier, even on one structure."]}, "run_times": {"this_property": ["Our DFT code, r²SCAN single point, 2 runs (48 atoms): 14 s (20 k-points) and 26 s (75 k-points) on 16 vCPUs (Intel Xeon).", "Our DFT code, HSE06 single point with band energies (48 atoms, 12 k-points, bands at 2 k-points): 4.5 min on 32 vCPUs (Intel Xeon).", "Our DFT code, r²SCAN single point with band energies (48 atoms, 45 k-points, bands at 4 k-points): 31 s on 16 vCPUs (Intel Xeon).", "Our DFT code, r²SCAN DFPT Γ-point phonons, permittivity and Born charges with their ground state (48 atoms, 20 k-points, 72-point k-mesh for the field's response in a reduced basis): 1.8 h on 16 vCPUs (Intel Xeon).", "pydefect, finite-size charge corrections, 26 runs: 2 to 7 s each on 4 vCPUs, summing to 85 s.", "Its runs, timed or not, include those on the perfect crystal, and the semilocal search for the defect's structures."]}}